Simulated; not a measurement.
{"material": "CrB on AlGaSb₂(001)", "family": "metallic compounds on III–V and II–VI semiconductors", "design": {"semiconductor": "AlGaSb2", "face": "(001)", "contact": "CrB"}, "name": "CrB on AlGaSb₂(001)", "semiconductor": "AlGaSb2", "semiconductor_face": "(001)", "contact": "CrB", "contact_structure": "relaxed from COD 9008948", "contact_space_group": "Cmcm", "spin": "none, so any magnetic order is left out", "terminating_element": null, "segregated_element": null, "method": "Periodic cells of alternating semiconductor and contact, each with two interfaces and its own orientation of the contact, which takes the strain. The learned potential PET-MAD chose each cell's endings and arrangement. Our DFT code then relaxed all but the semiconductor's middle in r²SCAN (PAW, 480 eV). A barrier joins r²SCAN's Fermi level to the bulk's HSE06 band edges through the electrostatic potential in that middle, with spin–orbit coupling in the valence edge. It and the interface energy are means of the cell's two interfaces. The interface energy is against the bulk semiconductor and the strained contact, whose strain energy is the learned potential's, at the chemical potentials given, which are in the middle of any range that is left free, and against the pure element for any added atoms. That with no reservoir has each cell at the potentials that favour it least, of those that the two crystals allow with the difference between the two mixed elements held as given. A relaxation has settled once its forces are under 0.12 eV/Å and the next step promises under 0.03 eV, or once they are under 0.35 eV/Å and two steps have gained under 0.03 eV.", "check_against_measurements": {"summary": "This method failed its comparison with measurements on such contacts. Against 47 published barriers of cleanly laid contacts on III–V crystals, nearly all pure metals and two on an antimony-covered face, it was 0.30 eV off (root mean square), and 0.19 eV too low on average. The difference between two contacts on one crystal was 0.22 eV off, which is worse than the 0.17 eV of predicting none, though the difference between two semiconductors under one metal did beat that. These compounds, the ordered alloys and interface energies are unchecked. So these values are this method's, and aren't known to be a real contact's.", "properties": {}}, "notes": ["with one cell, the barrier is that of the arrangement found, and another search could give a different one", "every interface is clean and at 0 K; the search lets the outer 3 to 4 Å of each crystal mix, which for a reactive metal can take up most or all of the contact, as that may be only 11 Å thick", "the search is short and can miss the lowest arrangement, and the barriers have no image lowering or band bending", "the k-mesh is shifted to leave out the zone's centre, so states at a band's very edge aren't sampled; a negative barrier means that the Fermi level lies in the band, and its size is rough", "VASP supplied the band edges' small steps from the k-mesh to the true extrema, and the spin–orbit shift", "the two mixed elements' chemical potentials differ as the energies of formation of AlSb and GaSb do, or as nearly as the contact allows", "AlGaSb₂ is an ordered crystal, which stands for the alloy with equal parts", "a parent compound's calculated gap is 0.2 to 0.4 eV too narrow, so this crystal's is probably narrower than the real alloy's"], "caution": "Some of these results are doubtful; see the notes after them.", "electron_barrier_eV": 0.84, "hole_barrier_eV": 0.01, "hse06_band_gap_eV": 0.85, "interface_energy_J_per_m2": 1.81, "interface_energy_with_no_reservoir_J_per_m2": 1.93, "values_are": "means over the cells", "cells_without_a_result": 0, "barrier_standard_error_eV": 0.14, "barrier_standard_error_is": "from the 0.14 eV by which such a contact's cells usually scatter", "chemical_potentials_against_the_elements_eV": {"Al": -0.3, "Ga": -0.23, "Sb": -0.23, "Cr": -0.54, "B": -0.54}, "cells": [{"contact_face": "(010)", "contact_strains_percent": [0.2, 0.1], "area_angstrom2": 76.0, "formula": "Al21B72Cr72Ga20Sb36", "electron_barrier_eV": 0.84, "hole_barrier_eV": 0.01, "interface_energy_J_per_m2": 1.81, "k_mesh": [4, 4, 1], "largest_force_eV_per_angstrom": 0.089, "relaxation_settled": true, "thickest_mixed_layer_angstrom": 0.0, "contact_atoms": 144, "contact_atoms_over_3.6_angstrom_from_the_semiconductors": 104, "structure_from_the_learned_potential": {"lattice_angstrom": [[8.716, 0.0, 0.0], [0.0, 8.716, 0.0], [3.058, -0.418, 43.554]], "species": ["Cr", "Cr", "Cr", "Cr", "Cr", "Cr", "Cr", "Cr", "Cr", "B", "B", "B", "B", "B", "B", "B", "B", "B", "B", "B", "B", "B", "B", "B", "B", "B", "B", "Cr", "Cr", "Cr", "Cr", "Cr", "Cr", "Cr", "Cr", "Cr", "Ga", "Al", "Ga", "Ga", "Ga", "Sb", "Sb", "Sb", "Sb", "Al", "Al", "Al", "Al", "Sb", "Sb", "Sb", "Sb", "Ga", "Ga", "Ga", "Ga", "Sb", "Sb", "Sb", "Sb", "Al", "Al", "Al", "Al", "Sb", "Sb", "Sb", "Sb", "Ga", "Ga", "Ga", "Ga", "Sb", "Sb", "Sb", "Sb", "Al", "Al", "Al", "Al", "Sb", "Sb", "Sb", "Sb", "Ga", "Ga", "Ga", "Ga", "Sb", "Sb", "Sb", "Sb", "Al", "Al", "Al", "Al", "Sb", "Sb", "Sb", "Sb", "Ga", "Ga", "Ga", "Ga", "Sb", "Sb", "Sb", "Sb", "Al", "Al", "Al", "Al", "Cr", "Cr", "Cr", "Cr", "Cr", "Cr", "Cr", "Cr", "Cr", "B", "B", "B", "B", "B", "B", "B", "B", "B", "B", "B", "B", "B", "B", "B", "B", "B", "B", "Cr", "Cr", "Cr", "Cr", "Cr", "Cr", "Cr", "Cr", "Cr", "Cr", "Cr", "Cr", "Cr", "Cr", "Cr", "Cr", "Cr", "Cr", "B", "B", "B", "B", "B", "B", "B", "B", "B", "B", "B", "B", "B", "B", "B", "B", "B", "B", "Cr", "Cr", "Cr", "Cr", "Cr", "Cr", "Cr", "Cr", "Cr", "Cr", "Cr", "Cr", "Cr", "Cr", "Cr", "Cr", "Cr", "Cr", "B", "B", "B", "B", "B", "B", "B", "B", "B", "B", "B", "B", "B", "B", "B", "B", "B", "B", "Cr", "Cr", "Cr", "Cr", "Cr", "Cr", "Cr", "Cr", "Cr"], "cartesian_positions_angstrom": [[0.508, 4.329, -17.148], [0.51, 7.234, -17.146], [0.511, 1.428, -17.143], [3.441, 1.424, -17.135], [3.437, 4.332, -17.135], [3.437, 7.234, -17.134], [6.325, 4.332, -17.128], [6.324, 1.423, -17.126], [6.324, 7.234, -17.124], [1.979, 8.686, -16.517], [1.976, 5.784, -16.512], [1.974, 2.879, -16.512], [7.773, 8.689, -16.492], [7.782, 2.878, -16.491], [7.772, 5.779, -16.491], [4.873, 2.872, -16.477], [4.879, 8.691, -16.472], [4.878, 5.784, -16.467], [0.519, 8.69, -15.558], [0.516, 5.782, -15.543], [6.327, 2.876, -15.528], [3.423, 8.687, -15.516], [6.331, 8.688, -15.501], [0.521, 2.876, -15.505], [3.423, 2.876, -15.5], [3.423, 5.784, -15.485], [6.327, 5.783, -15.48], [1.984, 1.423, -14.932], [1.962, 4.336, -14.926], [1.966, 7.235, -14.908], [7.787, 7.226, -14.872], [7.782, 4.327, -14.867], [7.781, 1.434, -14.859], [4.874, 4.325, -14.844], [4.873, 7.244, -14.837], [4.879, 1.422, -14.823], [0.536, 0.024, -13.335], [3.395, 5.738, -13.176], [3.344, 2.977, -13.134], [0.701, 2.776, -13.098], [6.171, 5.771, -13.084], [6.387, 2.887, -12.98], [0.543, 5.749, -12.972], [3.322, 8.666, -12.852], [6.437, 8.56, -12.845], [2.087, 3.087, -10.744], [2.314, 5.668, -10.604], [6.556, 5.746, -10.536], [6.488, 3.171, -10.245], [4.227, 2.2, -9.277], [0.078, 6.51, -9.266], [0.017, 2.164, -9.253], [4.403, 6.555, -9.199], [0.006, -0.03, -7.725], [0.012, 4.348, -7.688], [4.352, 0.035, -7.71], [4.344, 4.355, -7.685], [6.537, 8.716, -6.152], [6.537, 4.358, -6.152], [2.179, 0.0, -6.152], [2.179, 4.358, -6.152], [6.537, 6.537, -4.608], [6.537, 2.179, -4.608], [2.179, 6.537, -4.608], [2.179, 2.179, -4.608], [8.716, 6.537, -3.064], [0.0, 2.179, -3.064], [4.358, 6.537, -3.064], [4.358, 2.179, -3.064], [0.0, 0.0, -1.532], [0.0, 4.358, -1.532], [4.358, 0.0, -1.532], [4.358, 4.358, -1.532], [6.537, 8.716, 0.0], [6.537, 4.358, 0.0], [2.179, 0.0, 0.0], [2.179, 4.358, 0.0], [6.537, 6.537, 1.544], [6.537, 2.179, 1.544], [2.179, 6.537, 1.544], [2.179, 2.179, 1.544], [8.716, 6.537, 3.088], [0.0, 2.179, 3.088], [4.358, 6.537, 3.088], [4.358, 2.179, 3.088], [0.0, 0.0, 4.62], [0.0, 4.358, 4.62], [4.358, 0.0, 4.62], [4.358, 4.358, 4.62], [6.537, 8.716, 6.152], [6.537, 4.358, 6.152], [2.179, 0.0, 6.152], [2.179, 4.358, 6.152], [6.524, 6.487, 7.754], [6.537, 2.226, 7.678], [2.149, 6.575, 7.74], [2.168, 2.141, 7.646], [4.326, 2.18, 9.155], [0.022, 2.124, 9.183], [4.318, 6.546, 9.307], [-0.007, 6.532, 9.366], [5.248, 0.099, 10.57], [0.898, 4.24, 10.572], [7.807, 0.068, 10.621], [3.867, 4.258, 10.738], [2.128, 1.088, 12.769], [1.898, 6.758, 12.81], [7.926, 4.011, 12.844], [5.281, 6.828, 12.876], [5.092, 1.007, 13.053], [4.924, 3.885, 13.062], [2.192, 3.952, 13.077], [7.888, 0.828, 13.08], [6.486, 2.459, 14.705], [3.562, 8.26, 14.732], [0.668, 2.466, 14.735], [3.569, 2.46, 14.746], [3.575, 5.379, 14.754], [0.696, 8.275, 14.766], [6.489, 5.343, 14.771], [0.666, 5.345, 14.78], [6.473, 8.273, 14.799], [7.938, 6.82, 15.342], [5.026, 1.005, 15.359], [7.939, 1.002, 15.364], [2.123, 3.911, 15.372], [5.026, 3.909, 15.371], [2.122, 1.011, 15.396], [2.119, 6.81, 15.403], [5.032, 6.812, 15.408], [7.936, 3.9, 15.421], [3.576, 1.001, 16.36], [3.576, 3.914, 16.363], [0.67, 1.011, 16.365], [6.482, 1.015, 16.364], [0.662, 6.816, 16.369], [6.477, 3.902, 16.37], [6.493, 6.81, 16.374], [3.574, 6.82, 16.376], [0.675, 3.903, 16.379], [5.029, 2.457, 17.006], [5.026, 8.274, 17.012], [2.124, 2.458, 17.014], [2.122, 8.272, 17.014], [5.032, 5.36, 17.016], [7.942, 8.272, 17.016], [7.934, 2.455, 17.018], [2.124, 5.362, 17.019], [7.935, 5.361, 17.024], [3.576, 6.815, 18.64], [3.576, 3.909, 18.637], [3.576, 1.006, 18.636], [0.67, 6.815, 18.639], [0.671, 3.909, 18.641], [0.671, 1.005, 18.638], [6.483, 6.816, 18.638], [6.481, 3.909, 18.639], [6.481, 1.004, 18.636], [2.123, 5.362, 19.262], [2.123, 2.456, 19.26], [2.123, 8.268, 19.261], [7.934, 5.362, 19.264], [7.934, 2.456, 19.261], [7.934, 8.268, 19.262], [5.028, 5.362, 19.261], [5.028, 2.456, 19.258], [5.028, 8.268, 19.26], [3.576, 5.362, 20.28], [3.576, 2.457, 20.278], [3.576, 8.269, 20.279], [0.67, 5.363, 20.281], [0.67, 2.457, 20.28], [0.67, 8.269, 20.28], [6.48, 5.363, 20.28], [6.48, 2.456, 20.278], [6.48, 8.269, 20.279], [2.124, 3.91, 20.899], [2.124, 1.005, 20.899], [2.123, 6.816, 20.899], [7.934, 3.91, 20.899], [7.934, 1.005, 20.899], [7.934, 6.816, 20.899], [5.029, 3.91, 20.898], [5.029, 1.005, 20.898], [5.029, 6.816, 20.899], [3.576, 5.363, 22.533], [3.576, 2.458, 22.533], [3.576, 8.269, 22.533], [0.67, 5.363, 22.534], [0.67, 2.458, 22.533], [0.67, 8.269, 22.533], [6.483, 5.363, 22.534], [6.482, 2.458, 22.533], [6.483, 8.269, 22.533], [2.122, 3.91, 23.151], [2.122, 1.005, 23.151], [2.122, 6.816, 23.151], [7.934, 3.91, 23.153], [7.934, 1.005, 23.152], [7.934, 6.815, 23.153], [5.029, 3.91, 23.151], [5.029, 1.005, 23.151], [5.029, 6.816, 23.151], [3.575, 3.911, 24.167], [3.575, 1.005, 24.169], [3.575, 6.816, 24.168], [0.669, 3.911, 24.171], [0.669, 1.005, 24.172], [0.669, 6.816, 24.172], [6.482, 3.911, 24.171], [6.482, 1.006, 24.17], [6.482, 6.816, 24.171], [2.121, 2.459, 24.793], [2.12, 8.269, 24.793], [2.12, 5.364, 24.794], [7.935, 2.459, 24.796], [7.935, 8.269, 24.796], [7.935, 5.364, 24.799], [5.03, 2.459, 24.792], [5.031, 8.27, 24.79], [5.03, 5.363, 24.791]]}, "structure_relaxed_in_r2scan": {"lattice_angstrom": [[8.716, 0.0, 0.0], [0.0, 8.716, 0.0], [3.08, -0.413, 43.629]], "species": ["Cr", "Cr", "Cr", "Cr", "Cr", "Cr", "Cr", "Cr", "Cr", "B", "B", "B", "B", "B", "B", "B", "B", "B", "B", "B", "B", "B", "B", "B", "B", "B", "B", "Cr", "Cr", "Cr", "Cr", "Cr", "Cr", "Cr", "Cr", "Cr", "Ga", "Al", "Ga", "Ga", "Ga", "Sb", "Sb", "Sb", "Sb", "Al", "Al", "Al", "Al", "Sb", "Sb", "Sb", "Sb", "Ga", "Ga", "Ga", "Ga", "Sb", "Sb", "Sb", "Sb", "Al", "Al", "Al", "Al", "Sb", "Sb", "Sb", "Sb", "Ga", "Ga", "Ga", "Ga", "Sb", "Sb", "Sb", "Sb", "Al", "Al", "Al", "Al", "Sb", "Sb", "Sb", "Sb", "Ga", "Ga", "Ga", "Ga", "Sb", "Sb", "Sb", "Sb", "Al", "Al", "Al", "Al", "Sb", "Sb", "Sb", "Sb", "Ga", "Ga", "Ga", "Ga", "Sb", "Sb", "Sb", "Sb", "Al", "Al", "Al", "Al", "Cr", "Cr", "Cr", "Cr", "Cr", "Cr", "Cr", "Cr", "Cr", "B", "B", "B", "B", "B", "B", "B", "B", "B", "B", "B", "B", "B", "B", "B", "B", "B", "B", "Cr", "Cr", "Cr", "Cr", "Cr", "Cr", "Cr", "Cr", "Cr", "Cr", "Cr", "Cr", "Cr", "Cr", "Cr", "Cr", "Cr", "Cr", "B", "B", "B", "B", "B", "B", "B", "B", "B", "B", "B", "B", "B", "B", "B", "B", "B", "B", "Cr", "Cr", "Cr", "Cr", "Cr", "Cr", "Cr", "Cr", "Cr", "Cr", "Cr", "Cr", "Cr", "Cr", "Cr", "Cr", "Cr", "Cr", "B", "B", "B", "B", "B", "B", "B", "B", "B", "B", "B", "B", "B", "B", "B", "B", "B", "B", "Cr", "Cr", "Cr", "Cr", "Cr", "Cr", "Cr", "Cr", "Cr"], "cartesian_positions_angstrom": [[0.488, 4.318, -17.193], [0.489, 7.221, -17.194], [0.491, 1.412, -17.196], [3.414, 1.412, -17.194], [3.415, 4.323, -17.174], [3.414, 7.218, -17.182], [6.298, 4.326, -17.173], [6.302, 1.41, -17.19], [6.303, 7.221, -17.17], [1.951, 8.67, -16.553], [1.954, 5.774, -16.54], [1.951, 2.865, -16.547], [7.757, 8.675, -16.529], [7.762, 2.866, -16.536], [7.749, 5.769, -16.52], [4.849, 2.86, -16.52], [4.859, 8.678, -16.522], [4.855, 5.774, -16.488], [0.494, 8.682, -15.561], [0.491, 5.77, -15.577], [6.301, 2.861, -15.581], [3.406, 8.676, -15.563], [6.309, 8.684, -15.548], [0.498, 2.859, -15.554], [3.404, 2.864, -15.543], [3.404, 5.772, -15.516], [6.302, 5.773, -15.513], [1.967, 1.399, -14.981], [1.937, 4.32, -14.959], [1.945, 7.232, -14.946], [7.767, 7.226, -14.914], [7.745, 4.304, -14.912], [7.753, 1.423, -14.934], [4.854, 4.302, -14.87], [4.846, 7.25, -14.874], [4.86, 1.406, -14.897], [0.513, 0.049, -13.256], [3.388, 5.685, -13.196], [3.299, 2.907, -13.178], [0.671, 2.763, -13.158], [6.189, 5.751, -13.126], [6.344, 2.866, -13.031], [0.535, 5.692, -13.008], [3.275, 8.582, -12.853], [6.485, 8.487, -12.833], [2.174, 3.096, -10.79], [2.336, 5.749, -10.601], [6.561, 5.765, -10.579], [6.529, 3.168, -10.27], [4.269, 2.223, -9.25], [0.088, 6.532, -9.282], [0.076, 2.194, -9.271], [4.431, 6.564, -9.178], [0.012, -0.003, -7.719], [0.017, 4.374, -7.682], [4.356, 0.048, -7.684], [4.346, 4.373, -7.648], [6.537, 8.716, -6.152], [6.537, 4.358, -6.152], [2.179, 0.0, -6.152], [2.179, 4.358, -6.152], [6.537, 6.537, -4.608], [6.537, 2.179, -4.608], [2.179, 6.537, -4.608], [2.179, 2.179, -4.608], [8.716, 6.537, -3.064], [0.0, 2.179, -3.064], [4.358, 6.537, -3.064], [4.358, 2.179, -3.064], [0.0, 0.0, -1.532], [0.0, 4.358, -1.532], [4.358, 0.0, -1.532], [4.358, 4.358, -1.532], [6.537, 8.716, 0.0], [6.537, 4.358, 0.0], [2.179, 0.0, 0.0], [2.179, 4.358, 0.0], [6.537, 6.537, 1.544], [6.537, 2.179, 1.544], [2.179, 6.537, 1.544], [2.179, 2.179, 1.544], [8.716, 6.537, 3.088], [0.0, 2.179, 3.088], [4.358, 6.537, 3.088], [4.358, 2.179, 3.088], [0.0, 0.0, 4.62], [0.0, 4.358, 4.62], [4.358, 0.0, 4.62], [4.358, 4.358, 4.62], [6.537, 8.716, 6.152], [6.537, 4.358, 6.152], [2.179, 0.0, 6.152], [2.179, 4.358, 6.152], [6.533, 6.492, 7.746], [6.543, 2.221, 7.657], [2.137, 6.572, 7.73], [2.146, 2.156, 7.625], [4.321, 2.203, 9.112], [0.014, 2.142, 9.177], [4.321, 6.614, 9.286], [-0.007, 6.552, 9.372], [5.22, 0.161, 10.578], [0.802, 4.25, 10.621], [7.852, 0.088, 10.656], [4.227, 4.318, 10.695], [2.146, 1.115, 12.767], [1.9, 6.73, 12.838], [7.923, 3.992, 12.899], [5.299, 6.851, 12.902], [5.08, 1.009, 13.064], [4.949, 3.867, 13.077], [2.194, 3.943, 13.034], [7.888, 0.787, 13.09], [6.486, 2.442, 14.742], [3.557, 8.251, 14.774], [0.669, 2.454, 14.761], [3.565, 2.452, 14.763], [3.567, 5.376, 14.776], [0.703, 8.256, 14.799], [6.486, 5.346, 14.797], [0.675, 5.352, 14.803], [6.47, 8.255, 14.828], [7.939, 6.818, 15.374], [5.029, 0.996, 15.385], [7.937, 0.982, 15.373], [2.121, 3.907, 15.385], [5.025, 3.904, 15.386], [2.121, 1.0, 15.41], [2.121, 6.8, 15.418], [5.031, 6.803, 15.428], [7.936, 3.898, 15.432], [3.577, 0.996, 16.372], [3.574, 3.904, 16.369], [0.667, 1.001, 16.375], [6.484, 1.004, 16.374], [0.665, 6.808, 16.391], [6.476, 3.894, 16.382], [6.491, 6.8, 16.399], [3.575, 6.81, 16.395], [0.675, 3.897, 16.386], [5.028, 2.45, 17.025], [5.023, 8.266, 17.039], [2.123, 2.451, 17.033], [2.125, 8.266, 17.042], [5.026, 5.349, 17.041], [7.94, 8.262, 17.041], [7.933, 2.445, 17.037], [2.126, 5.348, 17.041], [7.934, 5.355, 17.048], [3.577, 6.806, 18.654], [3.575, 3.901, 18.65], [3.576, 0.999, 18.648], [0.67, 6.808, 18.653], [0.669, 3.902, 18.652], [0.67, 0.999, 18.648], [6.481, 6.809, 18.655], [6.483, 3.902, 18.65], [6.481, 0.998, 18.649], [2.123, 5.355, 19.292], [2.123, 2.451, 19.29], [2.124, 8.262, 19.292], [7.934, 5.356, 19.296], [7.934, 2.45, 19.291], [7.934, 8.262, 19.292], [5.028, 5.355, 19.292], [5.029, 2.451, 19.287], [5.028, 8.263, 19.291], [3.576, 5.356, 20.305], [3.576, 2.451, 20.303], [3.576, 8.263, 20.305], [0.67, 5.356, 20.306], [0.67, 2.451, 20.304], [0.67, 8.262, 20.304], [6.481, 5.356, 20.306], [6.481, 2.451, 20.302], [6.482, 8.262, 20.303], [2.122, 3.904, 20.917], [2.122, 0.998, 20.914], [2.122, 6.81, 20.915], [7.933, 3.904, 20.916], [7.934, 0.998, 20.913], [7.934, 6.81, 20.915], [5.03, 3.904, 20.916], [5.03, 0.999, 20.914], [5.03, 6.81, 20.916], [3.576, 5.358, 22.566], [3.576, 2.451, 22.564], [3.576, 8.262, 22.566], [0.671, 5.356, 22.567], [0.67, 2.453, 22.565], [0.67, 8.262, 22.565], [6.481, 5.356, 22.568], [6.481, 2.454, 22.566], [6.48, 8.262, 22.565], [2.122, 3.905, 23.178], [2.122, 0.999, 23.175], [2.122, 6.809, 23.178], [7.934, 3.906, 23.18], [7.934, 0.999, 23.175], [7.934, 6.809, 23.179], [5.029, 3.905, 23.178], [5.029, 1.0, 23.175], [5.029, 6.809, 23.178], [3.575, 3.905, 24.188], [3.575, 1.0, 24.186], [3.575, 6.809, 24.188], [0.67, 3.905, 24.193], [0.669, 0.999, 24.187], [0.67, 6.81, 24.194], [6.482, 3.906, 24.193], [6.482, 0.999, 24.186], [6.482, 6.81, 24.192], [2.122, 2.452, 24.828], [2.12, 8.262, 24.828], [2.121, 5.358, 24.834], [7.934, 2.452, 24.83], [7.934, 8.263, 24.831], [7.936, 5.36, 24.839], [5.029, 2.452, 24.827], [5.029, 8.262, 24.826], [5.03, 5.358, 24.832]]}}], "notes_on_the_results": {"notes": ["the search could add or remove atoms at the chemical potentials given, as if from a reservoir, and the interface energy includes what that gained; had the two crystals been their only source, with pure elements left over or the alloy's proportions shifted, the same cells would give 1.93 J/m², or less if those elements reacted in turn", "along (001) this ordered alloy is a stack of pure planes, and the search tried only three of each face's four endings, so which parent compound's layer meets the contact, and a surplus of up to a plane, may come from that limit or from only a slight preference"]}, "run_times": ["structure search with the learned potential PET-MAD, 4 runs (101 to 221 atoms): 440 to 1,038 s each on 16 vCPUs (AMD EPYC).", "r²SCAN relaxation in our DFT code (221 atoms): 444 s on 16 vCPUs (AMD EPYC).", "r²SCAN single point in our DFT code (221 atoms): 708 s on 60 vCPUs (Intel Xeon)."]}